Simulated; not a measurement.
{"formula": "Sr2Ni(BO3)2", "space_group": "C2/m", "property": "lattice thermal conductivity", "of": {"temperature_K": 300}, "method": {"name": "the phonons' Boltzmann equation with three-phonon, four-phonon and isotope scattering but none by spins, and wave-like tunnelling between branches, on forces from r²SCAN+U", "program": "The DFT code, phono3py 4.13 and FourPhonon 1.3, with our own scripts for the force constants", "known_error": "In our test of r²SCAN near 300 K on 44 crystals that are bonded in three dimensions, it lay typically 13% above single crystals' measured values and 50% above polycrystals', and one in ten was off by a factor of 2. None of those was a metal or a magnet, or held hydrogen."}, "notes": ["The crystal is taken as perfectly ordered, and any mixing of its elements on one kind of site, as in a solid solution, would usually lower the conductivity, and greatly if their masses differ widely.", "The conductivity is a mean over directions, for the perfect lattice as it is at 0 K, whether or not that survives to this temperature.", "The force constants were fitted to the forces in 64 randomly displaced supercells, with Born charges found by perturbation theory with PBEsol+U, on the crystal as relaxed in that, with a U of 6.2 eV on Ni.", "The strongest bonds set the cubic forces' share, which says little of a loosely held atom.", "The carriers' medians are weighted by the heat that each mode carries, and that of the free path needn't be the product of the other two. These medians follow whichever modes still carry the heat, so more scattering can raise them.", "Branches are counted from the lowest at each wavevector.", "The phonons' mesh has 810 wavevectors, and a listed mode's share of the heat is that of all its equivalent wavevectors together. The modes nearest Γ also stand for the longer waves that the mesh misses, so their shares, and those of the lowest frequencies, depend on the mesh.", "Tunnelling between branches is in the conductivity, and is left out of the shares of the heat and of the medians.", "An element's sites are numbered in the order in which the structure lists them.", "The heat capacity and the diffusivity too are the vibrations' alone.", "Wavevectors q are in the reciprocal axes of the conventional cell.", "The remaining notes are on the crystal's structure and ground state.", "In our tests on oxides of divalent Mn or Ni, the gap in r²SCAN with a U was mostly too narrow, by up to 1.8 eV.", "r²SCAN+U can choose the wrong magnetic order, or give one to a crystal that really has none."], "values": {"conductivity_W_per_m_K": 3.9, "conductivity_by_axis_W_per_m_K": {"a": 4.0, "b": 4.3, "c": 3.5}, "principal_conductivities_W_per_m_K": [3.4, 4.0, 4.3], "isotopically_pure_conductivity_W_per_m_K": 4.0, "conductivity_in_100_nm_grains_W_per_m_K": 3.1, "conductivity_by_axis_within_one_100_nm_grain_W_per_m_K": {"a": 3.3, "b": 3.4, "c": 2.7}, "frequency_below_which_heat_is_carried_in_100_nm_grains_cm-1": {"50%": 81, "90%": 245}, "percent_of_heat_by_the_lowest_three_branches_in_100_nm_grains": 66, "lattice_thermal_diffusivity_mm2_per_s": 1.5, "isochoric_heat_capacity_MJ_per_m3_K": 2.53, "heat_carriers": {"median_free_path_nm": 19, "median_speed_km_per_s": 3.0, "median_lifetime_ps": 4.9, "percent_of_heat_capacity_that_carries_half_the_heat": 1.0}, "frequency_below_which_heat_is_carried_cm-1": {"50%": 70, "90%": 221}, "percent_of_heat_by_frequency_cm-1": {"0 to 50": 28, "50 to 100": 41, "100 to 150": 12, "150 to 200": 8, "200 to 250": 5, "250 to 300": 3, "over 300": 4}, "percent_of_heat_by_branch": {"1": 29, "2": 22, "3": 23, "4": 3, "5": 3, "6": 3, "7 to 33": 18}, "modes_that_carry_the_most_heat": [{"branch": 3, "at": "q = (0, 1/9, 0)", "equivalent_wavevectors": 2, "frequency_cm-1": 56, "speed_km_per_s": 7.4, "lifetime_ps": 13, "percent_of_heat": 3.0}, {"branch": 3, "at": "q = (0, 1/9, 1/9)", "equivalent_wavevectors": 4, "frequency_cm-1": 61, "speed_km_per_s": 6.6, "lifetime_ps": 9.4, "percent_of_heat": 2.9}, {"branch": 3, "at": "q = (0, 0, 1/9)", "equivalent_wavevectors": 2, "frequency_cm-1": 38, "speed_km_per_s": 5.3, "lifetime_ps": 26, "percent_of_heat": 2.8}, {"branch": 1, "at": "q = (1/5, 1/9, −1/9)", "equivalent_wavevectors": 4, "frequency_cm-1": 30, "speed_km_per_s": 3.3, "lifetime_ps": 26, "percent_of_heat": 2.0}, {"branch": 2, "at": "q = (0, 0, 1/9)", "equivalent_wavevectors": 2, "frequency_cm-1": 20, "speed_km_per_s": 2.9, "lifetime_ps": 58, "percent_of_heat": 1.9}, {"branch": 1, "at": "q = (1/5, 0, 0)", "equivalent_wavevectors": 2, "frequency_cm-1": 27, "speed_km_per_s": 3.5, "lifetime_ps": 36, "percent_of_heat": 1.9}, {"branch": 2, "at": "q = (0, 1/9, 1/9)", "equivalent_wavevectors": 4, "frequency_cm-1": 37, "speed_km_per_s": 3.7, "lifetime_ps": 20, "percent_of_heat": 1.8}, {"branch": 3, "at": "q = (1/5, 1/9, −1/9)", "equivalent_wavevectors": 4, "frequency_cm-1": 73, "speed_km_per_s": 6.6, "lifetime_ps": 5.1, "percent_of_heat": 1.6}], "heat_capacity_weighted_anharmonic_linewidth_percent_of_frequency": 2.3, "cubic_forces_at_classical_thermal_displacements_percent_of_harmonic": 14, "four_phonon_percent_of_heat_carrying_phonons_scattering": 7, "tunnelling_percent_of_conductivity": 8}, "structure": {"cell": {"a": 9.036, "b": 5.121, "c": 6.069, "beta": 118.04}, "sites": [["Sr", "4i", 0.2084, 0, 0.6859], ["Ni", "2a", 0, 0, 0], ["B", "4i", 0.4388, 0, 0.2348], ["O", "4i", 0.2706, 0, 0.1617], ["O", "8j", 0.0267, 0.2681, 0.271]], "relaxed_in": "r²SCAN+U (U = 2.4 eV on Ni)", "starting_structure": "a calculated one from the Open Quantum Materials Database"}, "ground_state": {"method": "r²SCAN+U", "program": "dft", "energy_above_hull_meV_per_atom": 1, "magnetic_order": "antiferromagnetic"}, "notes_on_the_results": {"notes": ["The direction of the lowest principal value lies 1° from the normal to a and b.", "The forces are those of the antiferromagnetic state that was calculated, at 0 K. Its spins then have less symmetry than the crystal, so the fit averages the force constants over their domains, and misses the harmonic forces by 0.6%. Heat that the spins carry is left out, and so is their scattering of phonons. That scattering would lower the lattice's part, above all where the spins are disordered. In our test at 300 K, MnF₂, MnO and MnTe, and NiO and Fe₂O₃ with a U, came out at 0.7 to 1.4 times their measured conductivities, but Cr₂O₃ at 3.4 times.", "The conductivity would be 7% higher without four-phonon scattering, and unchanged in the relaxation-time approximation.", "Our own correction for the longest sound waves, which phono3py's mesh samples poorly, gives 13% of the conductivity.", "The grains' walls are taken to scatter every phonon. The conductivity in grains includes 0.30 W/(m K) of tunnelling, which was calculated again with the walls' scattering added to the modes' widths. The values by axis within one grain include tunnelling.", "Tunnelling isn't calculated again for the mean values without four-phonon scattering and with one isotope of each element, but is held at 0.29 W/(m K).", "By the fitted force constants, the lowest optical mode at Γ is 110 cm⁻¹, moving the atoms mostly along b, with 60% of its kinetic energy on Sr and 37% on O (35% on O2); and the lowest mode of the waves that double the cell, at q = (0, 0, 1/2), is 65 cm⁻¹, with 44% of its kinetic energy on Sr, 30% on O (17% on O1 and 14% on O2) and 20% on Ni. A mode can be low because its atoms are heavy, so these shares needn't show which atom is held most loosely.", "A separate calculation of its harmonic spectrum, by frozen waves, found no imaginary mode at its own wavevectors."]}, "run_times": {"this_property": ["Drawing of randomly displaced supercells: 2 s on 4 vCPUs (AMD EPYC).", "r²SCAN+U single point, 68 runs (spin-polarised): from 12 s (88 atoms, 4 k-points) to 52 s (110 atoms, 2×2×2 k-mesh) on 16 vCPUs (AMD EPYC), summing to 25 min.", "PBEsol+U single point, 2 runs (22 atoms, spin-polarised): 6 s (48 k-points) and 17 s (160 k-points) on 16 vCPUs (AMD EPYC).", "PBEsol+U relaxation (22 atoms, 48 k-points, spin-polarised, 7 steps): 17 s on 16 vCPUs (AMD EPYC).", "PBEsol+U single point with band energies, 3 runs (22 atoms, 160 k-points, spin-polarised): from 20 s (bands at 44 k-points) to 37 s (bands at 145 k-points) on 16 vCPUs (AMD EPYC), summing to 79 s.", "PBEsol+U DFPT permittivity and Born charges with their ground state (22 atoms, 48 k-points, further k-points of its own for the field's response, spin-polarised): 40 s on 16 vCPUs (AMD EPYC).", "phono3py and FourPhonon, phonon Boltzmann transport with three-phonon scattering and randomly sampled four-phonon processes, after a fit of force constants to given forces (11 atoms, 810 three-phonon q-points): 8.1 min on 16 vCPUs (AMD EPYC).", "Together these used 9.7 vCPU-hours."]}}